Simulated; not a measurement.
{"formula": "C14H18N2O5", "space_group": "P-1", "property": "Bader charges", "method": {"name": "r²SCAN+rVV10, with Bader's analysis of the density", "program": "our DFT code", "known_error": "In our tests on over 100 crystals, our DFT code's and VASP's mean charges of an element differed by 0.01 e in the median, and by about 0.3 e at most, in perchlorates, where our DFT code's match a calculation with all the electrons."}, "notes": ["Sites are numbered by element in the order of the structure's list, and are given only where an element's atoms differ by 0.05 e or more.", "A Bader charge is not an oxidation state: in a salt it's usually smaller, and in an alloy it also counts how the atoms share the space.", "Our own script averages the atoms' charges, and gives any maximum of the density on a bond between two like atoms of a non-metal or metalloid to those atoms.", "The remaining notes are on the crystal's structure and ground state.", "In a crystal of molecules, the gap in r²SCAN+rVV10 was typically 35 to 45% narrower than by G₀W₀ in our tests."], "structure": {"cell": {"a": 5.438, "b": 10.327, "c": 12.133, "alpha": 85.38, "beta": 82.26, "gamma": 76.42}, "sites": [["C", "2i", 0.0189, 0.2159, 0.4375], ["C", "2i", 0.0141, 0.3181, 0.5182], ["C", "2i", 0.0576, 0.2092, 0.1136], ["C", "2i", 0.0818, 0.8049, 0.0643], ["C", "2i", 0.0787, 0.2368, -0.0006], ["C", "2i", 0.1235, 0.8576, 0.8335], ["C", "2i", 0.1367, 0.8923, 0.7093], ["C", "2i", 0.1444, 0.7757, 0.6397], ["C", "2i", 0.2481, 0.9951, 0.3846], ["C", "2i", 0.2665, 0.8702, 0.0119], ["C", "2i", 0.285, 0.8964, 0.8976], ["C", "2i", 0.3044, 0.4438, 0.2484], ["C", "2i", 0.3339, 0.6528, 0.6573], ["C", "2i", 0.4114, 0.4699, 0.1298], ["H", "2i", 0.064, 0.268, 0.5975], ["H", "2i", 0.0911, 0.2533, 0.7957], ["H", "2i", 0.1113, 0.9174, 0.2647], ["H", "2i", 0.1712, 0.6137, 0.4698], ["H", "2i", 0.1199, 0.4181, 0.2548], ["H", "2i", 0.1876, 0.2382, 0.1621], ["H", "2i", 0.1557, 0.3768, 0.4891], ["H", "2i", 0.2224, 0.2873, 0.9584], ["H", "2i", 0.2751, 0.5471, 0.0889], ["H", "2i", 0.309, 0.9308, 0.6847], ["H", "2i", 0.287, 0.5284, 0.2993], ["H", "2i", 0.3345, 0.0993, 0.5051], ["H", "2i", 0.3432, 0.3829, 0.7074], ["H", "2i", 0.3915, 0.9012, 0.0617], ["H", "2i", 0.4275, 0.9485, 0.8572], ["H", "2i", 0.4521, 0.3795, 0.0835], ["H", "2i", 0.4471, 0.2296, 0.6959], ["H", "2i", 0.4125, 0.4956, 0.8735], ["O", "2i", 0.0619, 0.7843, 0.1765], ["O", "2i", 0.3189, 0.5413, 0.6345], ["O", "2i", 0.3486, 0.2966, 0.7473], ["O", "2i", 0.4349, 0.8997, 0.3959], ["O", "2i", 0.4697, 0.3267, 0.2958], ["N", "2i", 0.0845, -0.0012, 0.3113], ["N", "2i", 0.2058, 0.1021, 0.4499]], "relaxed_in": "r²SCAN+rVV10", "starting_structure": "a measured one from the Crystallography Open Database"}, "values": {"mean_charges_e": {"C": 0.38, "H": 0.2, "O": -1.24, "N": -1.33}, "charges_of_unlike_sites_e": {"C1": 0.44, "C2": -0.01, "C3": -0.05, "C4": 0.54, "C5": -0.04, "C6": -0.01, "C7": 0.4, "C8": 0.03, "C9": 2.01, "C10": -0.01, "C11": -0.03, "C12": 0.42, "C13": 1.58, "C14": -0.01, "H1": 0.04, "H2": 0.65, "H3": 0.5, "H4": 0.08, "H5": 0.05, "H6": 0.05, "H7": 0.07, "H8": 0.07, "H9": 0.04, "H10": 0.04, "H11": 0.06, "H12": 0.51, "H13": 0.63, "H14": 0.06, "H15": 0.04, "H16": 0.03, "H17": 0.63, "H18": 0.02, "O1": -1.24, "O2": -1.26, "O3": -1.26, "O4": -1.27, "O5": -1.15, "N1": -1.3, "N2": -1.36}, "mean_basin_volumes_Å3": {"C": 8.7, "H": 5.1, "O": 16.7, "N": 13.3}}, "ground_state": {"method": "r²SCAN+rVV10", "program": "our DFT code", "energy_above_hull_meV_per_atom": 148, "magnetic_order": "none"}, "notes_on_the_results": {"notes": ["The remaining notes are on the crystal's structure and ground state.", "Its volume ends 8% smaller than in the measured structure from which it began. The calculation leaves out thermal and zero-point expansion."]}, "run_times": {"this_property": ["Our DFT code, r²SCAN+rVV10 single point with Bader charges (78 atoms, 72 k-points): 43 s on 16 vCPUs (AMD EPYC)."]}}